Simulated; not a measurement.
{"material": "amorphous MgAl₂O₄", "defect": "interstitial B", "method": "These results are calculated by density functional theory, in the hybrid HSE06 unless a key names another functional. The film is modelled by 6 periodic cells, with no surface, which were chosen from 8 for a low energy and a wide gap. First the learned potential PET-MAD-S 1.6 quenched them from the melt at about 60 K/ps, with springs to keep hot anions from pairing. r²SCAN then aged each by keeping whichever of over 100 local disturbances lowered it, and r²SCAN+rVV10 relaxed it to zero stress. Plain r²SCAN then relaxed its atoms once more. Each site is a random hollow of a cell. The film only relaxes about the defect, and isn't melted or annealed with it, so an impurity that was there during growth may be bonded otherwise. The search can move the defect by a bond or more, and to another place at each charge. Our plane-wave PAW DFT code relaxed each charge at fixed volume and spin, first in r²SCAN (500 eV) from distorted starts and from the neighbouring charges' structures, and then in HSE06 (450 eV) from the best of those, at the k-point (¼, ¼, ¼), with Γ too for the band edges. Spin–orbit coupling and zero-point motion are left out. Charged cells have Kumagai and Oba's correction, and vertical levels that of Gake et al., both in our own code, with the film's dielectric constants from perturbation theory in r²SCAN, at Γ in one to three of its cells.", "known_error": "In our tests, mostly on vacancies, H and main-group guests in oxides and nitrides, a site's thermodynamic level in HSE06 moved by 0.05 eV in VASP at the same structures (root mean square), by 0.2 in a cell four times as large, and by 0.2 with 60% more starts, which moved a mean of six sites by 0.1. Most hardly moved, and a few by 1 eV or more. Those starts moved HSE06's vertical levels by 0.4 eV, and formation energies in both HSE06 and r²SCAN by 0.2, apart from two sites in Si₃N₄. Where we compared them, HSE06's gaps of such cells lay from about 1.5 eV under measured ones (SiO₂ and AlN) to about 1 over (Nb₂O₅), so whether a level near an edge is in a real film's gap isn't settled.", "check_against_measurements": "In HSE06, eleven vertical levels in amorphous oxides were 0.9 eV from measured absorption, photoemission and detrapping energies (root mean square), which misses our bar of 0.6, though an absorption also has the attraction that these leave out. The error in a change was 1.2 eV, against 2.1 for predicting none. HSE06's thermodynamic levels in two silicate glasses failed against redox potentials in melts: under 80% of pairs were in order, and changes were worse than predicting none. A melt compensates each charge and these cells don't, and the errors follow the defect's charge, by about 1 eV for each unit.", "definitions": "A level is the Fermi level at which two relaxed charges are equal in energy, whatever barrier lies between them. A vertical level keeps the atoms of its first charge, and has no attraction between electron and hole. Each method's edges are its own highest filled and lowest empty levels of the same cell with nothing added. They can be tail states, and they and the film's own traps can lie on the miscoordinated atoms that a fast quench leaves. U is the level at which a charge gains an electron less that at which it loses one. It is given only at sites where every carrier is on or beside the defect, and the spin on the B changes in both steps with no bond between anions made or broken, so its mean needn't be the difference of the mean levels. A carrier counts as spread if under about half of it lies in a sphere of 15 atoms' volume. So small a cell can't hold a shallow, hydrogen-like state. A state with no unpaired electron is spin-restricted. Each method has its own state of each charge, which is the lowest that it found, except that one with a spread carrier has to be 0.7 eV lower to count, and one with a carrier trapped elsewhere 0.5 eV. Charges that weren't tried can be lower, as the film itself can trap further carriers. A bond is any contact within 0.45 Å of the covalent radii's sum that no third atom bridges at over 80°. Formation energies have the Fermi level at the method's own valence edge, and exchange atoms with α-rhombohedral B. They leave out what the glass itself gained, where undoing the defect shows a gain. If the B held all the change, its formal valence would be the charge. An atom's spin or share is that in its Voronoi cell.", "charges_tried": ["+3", "+2", "+1"], "site": "1 of 6", "place_angstrom": [0.25, 1.45, 1.15], "the_host_cells_atoms_by_number_of_bonds_in_r2scan": {"Al": {"4": 15, "5": 14, "6": 1}, "Mg": {"4": 8, "5": 6, "6": 1}, "O": {"2": 1, "3": 34, "4": 25}}, "structure_before_relaxing_made_from_the_r2scan_host": {"lattice_angstrom": [[10.447, 0.019, -0.04], [0.021, 10.266, 0.181], [-0.04, 0.179, 10.483]], "positions_angstrom": {"Al1": [1.26, 9.81, 3.85], "Al2": [0.5, 5.47, 6.06], "Al3": [0.88, 9.59, 0.73], "Al4": [9.5, 1.02, 5.87], "Al5": [7.28, 7.59, 9.92], "Al6": [8.82, 6.41, 8.09], "Al7": [5.81, 3.59, 3.94], "Al8": [3.01, 1.25, 1.59], "Al9": [2.69, 9.31, 6.82], "Al10": [2.61, 4.46, 4.42], "Al11": [8.78, 2.96, 1.05], "Al12": [8.59, 1.31, 3.38], "Al13": [6.08, 1.05, 8.55], "Al14": [-0.02, 8.35, 6.32], "Al15": [10.11, 1.51, 8.99], "Al16": [6.67, 5.59, 6.21], "Al17": [2.53, 4.34, 1.5], "Al18": [4.44, 6.99, 9.82], "Al19": [10.18, 4.74, 2.85], "Al20": [4.85, 5.85, 2.76], "Al21": [2.59, 7.57, 1.63], "Al22": [6.97, 7.8, 2.28], "Al23": [10.04, 7.88, 3.13], "Al24": [8.16, 9.79, 7.99], "Al25": [4.93, 3.29, 6.98], "Al26": [8.31, 9.95, 0.69], "Al27": [6.52, 5.01, 0.51], "Al28": [3.02, 1.26, 8.93], "Al29": [1.56, 2.87, 6.96], "Al30": [5.95, 0.3, 2.87], "Mg31": [8.68, 3.75, 5.47], "Mg32": [3.55, 6.3, 6.71], "Mg33": [9.9, 6.55, 0.6], "Mg34": [7.75, 8.5, 5.01], "Mg35": [5.0, 9.57, 0.45], "Mg36": [0.29, 4.43, 9.39], "Mg37": [1.4, 7.34, 9.02], "Mg38": [5.56, 8.5, 7.25], "Mg39": [3.33, 4.59, 9.17], "Mg40": [4.09, 8.54, 4.29], "Mg41": [5.49, 2.54, 1.22], "Mg42": [0.75, 2.35, 4.04], "Mg43": [7.63, 3.83, 8.84], "Mg44": [6.4, 1.0, 5.35], "Mg45": [3.48, 1.31, 4.71], "O46": [8.1, 4.94, 7.19], "O47": [8.33, 7.61, 3.38], "O48": [6.29, 2.11, 3.04], "O49": [1.29, 7.9, 0.38], "O50": [3.16, 6.56, 8.63], "O51": [5.9, 4.55, 2.19], "O52": [6.51, 10.25, 7.29], "O53": [3.9, 7.97, 0.52], "O54": [0.26, 6.43, 2.46], "O55": [2.41, 2.96, 5.32], "O56": [3.41, 2.98, 7.92], "O57": [8.26, 8.09, 8.47], "O58": [1.31, 1.8, 8.44], "O59": [5.7, 8.05, 9.17], "O60": [10.15, 0.65, 4.17], "O61": [3.54, 2.92, 1.36], "O62": [8.13, 1.91, 5.16], "O63": [8.53, 8.11, 0.65], "O64": [0.98, 4.48, 7.48], "O65": [10.07, 4.85, 4.65], "O66": [2.24, 0.46, 0.18], "O67": [4.96, 10.26, 4.51], "O68": [8.47, 1.17, 1.51], "O69": [6.98, 4.56, 4.82], "O70": [6.47, 6.74, 0.97], "O71": [3.47, 0.06, 7.75], "O72": [7.61, 5.84, 9.54], "O73": [6.65, 9.45, 1.67], "O74": [9.95, 10.44, 10.28], "O75": [6.72, 7.32, 6.18], "O76": [9.02, 9.45, 6.33], "O77": [9.4, 4.67, 1.2], "O78": [1.54, 4.07, 2.99], "O79": [4.29, 4.69, 4.03], "O80": [7.11, 3.31, 0.3], "O81": [9.12, 1.01, 7.67], "O82": [9.45, 2.94, 2.91], "O83": [1.84, 4.65, 10.42], "O84": [4.72, 1.17, 9.65], "O85": [0.08, 2.43, 6.05], "O86": [3.9, 8.13, 6.25], "O87": [7.34, 0.18, 9.45], "O88": [1.24, 8.59, 7.5], "O89": [9.44, 2.98, 9.72], "O90": [2.2, 10.16, 5.4], "O91": [4.61, 0.6, 1.73], "O92": [6.28, 2.67, 7.94], "O93": [7.46, 10.18, 4.02], "O94": [10.21, 6.29, 9.2], "O95": [5.47, 7.4, 3.31], "O96": [2.14, 5.79, 5.45], "O97": [2.59, 8.63, 3.02], "O98": [5.09, 2.52, 5.4], "O99": [3.23, 5.92, 1.98], "O100": [0.41, 8.31, 4.65], "O101": [2.06, 1.15, 3.04], "O102": [4.9, 5.28, 10.12], "O103": [0.18, 9.35, 2.34], "O104": [5.09, 5.05, 6.88], "O105": [9.89, 6.76, 6.63], "B106": [0.25, 1.45, 1.15]}}, "gap_in_hse06_ev": 5.34, "gap_in_r2scan_ev": 4.27, "levels": [{"charges": "+3/+2", "above_valence_edge_in_hse06_ev": 4.1, "below_conduction_edge_in_hse06_ev": 1.24, "above_valence_edge_in_r2scan_ev": 3.19}, {"charges": "+2/+1", "above_valence_edge_in_hse06_ev": 2.89, "below_conduction_edge_in_hse06_ev": 2.45, "above_valence_edge_in_r2scan_ev": 2.09}, {"charges": "+3/+1", "above_valence_edge_in_hse06_ev": 3.49, "below_conduction_edge_in_hse06_ev": 1.85, "above_valence_edge_in_r2scan_ev": 2.64}], "vertical_levels": [{"from_charge": "+2", "to_charge": "+3", "above_valence_edge_in_hse06_ev": 1.65, "below_conduction_edge_in_hse06_ev": 3.69}, {"from_charge": "+1", "to_charge": "+2", "above_valence_edge_in_hse06_ev": -0.19, "below_conduction_edge_in_hse06_ev": 5.53, "notes_on_hse06": ["Here it lies within the valence band."]}], "u_by_charge_in_hse06_ev": {"+2": -1.2}, "states_in_hse06": [{"charge": "+3", "unpaired_electrons": 0, "lowest_of_the_charges_tried_at_fermi_levels": "below 3.49 eV", "formation_energy_in_r2scan_ev": -5.7, "correction_included_in_hse06_ev": 2.14, "bonds_of_the_added_B": "O at 1.36, O at 1.36, O at 1.38 Å", "unpaired_electrons_tried_in_either_method": [0], "starts": {"HSE06": 1, "r²SCAN": 12}, "largest_force_ev_per_angstrom": 0.032, "relaxed_positions_of_atoms_that_moved_over_0.15_angstrom": {"Al1": [1.56, 9.56, 3.83], "Al3": [0.97, 9.64, 0.57], "Al4": [9.35, 1.17, 6.0], "Al11": [8.82, 3.24, 0.92], "Al12": [8.19, 1.62, 3.46], "Al14": [0.09, 8.51, 6.37], "Al19": [10.27, 4.7, 2.71], "Al23": [9.97, 7.05, 3.8], "Al26": [8.27, 9.81, 0.64], "Mg31": [8.62, 3.94, 5.39], "Mg33": [10.01, 6.72, 0.63], "Mg40": [4.27, 8.4, 4.35], "Mg42": [0.94, 2.19, 4.08], "Mg43": [7.54, 3.89, 8.71], "O48": [6.45, 2.08, 2.97], "O60": [9.95, 0.79, 3.77], "O62": [8.05, 2.06, 5.22], "O64": [0.8, 4.4, 7.46], "O65": [9.98, 5.24, 4.54], "O68": [8.8, 0.74, 1.74], "O71": [3.6, 0.21, 7.63], "O76": [9.13, 9.61, 6.35], "O77": [9.61, 4.79, 1.04], "O81": [9.0, 1.18, 7.74], "O82": [9.17, 3.1, 2.75], "O85": [0.1, 2.39, 5.88], "O97": [2.72, 8.45, 3.09], "O101": [2.19, 1.01, 3.08], "O103": [0.41, 9.7, 2.28], "B106": [-0.58, 0.28, 2.54]}}, {"charge": "+2", "unpaired_electrons": 1, "carriers": "on or beside the defect", "formation_energy_in_r2scan_ev": -2.51, "correction_included_in_hse06_ev": 0.95, "bonds_of_the_added_B": "O at 1.42, O at 1.43, O at 1.51 Å", "atoms_with_most_spin": [{"atom": "B106", "spin": 0.53}], "other_minima": [{"uncorrected_energy_over_this_in_hse06_ev": 0.28, "unpaired_electrons": 1}], "unpaired_electrons_tried_in_either_method": [1], "starts": {"HSE06": 2, "r²SCAN": 19}, "largest_force_ev_per_angstrom": 0.033, "relaxed_positions_of_atoms_that_moved_over_0.15_angstrom": {"Al1": [1.35, 9.53, 3.73], "Al3": [0.97, 9.66, 0.53], "Al4": [9.35, 1.17, 5.96], "Al6": [8.92, 6.53, 8.0], "Al12": [8.16, 1.64, 3.47], "Al14": [0.26, 8.64, 6.23], "Al19": [10.18, 4.62, 2.68], "Al23": [9.81, 6.96, 3.75], "Al28": [3.07, 1.39, 8.65], "Mg31": [8.65, 3.91, 5.31], "Mg34": [7.89, 8.63, 5.02], "Mg36": [0.18, 4.5, 9.57], "Mg42": [0.95, 2.2, 4.02], "Mg45": [3.49, 1.27, 5.01], "O46": [8.17, 5.09, 7.1], "O47": [8.18, 7.45, 3.48], "O60": [9.91, 0.94, 3.65], "O62": [8.01, 2.04, 5.24], "O64": [0.78, 4.45, 7.45], "O65": [9.97, 5.27, 4.58], "O68": [8.73, 1.05, 1.56], "O71": [3.39, 0.6, 7.07], "O74": [9.94, 10.37, 10.13], "O76": [9.18, 9.63, 6.31], "O77": [9.72, 4.54, 0.95], "O81": [9.01, 1.17, 7.69], "O82": [8.96, 3.25, 2.9], "O84": [4.63, 0.9, 9.36], "O85": [0.06, 2.43, 5.83], "O88": [1.35, 8.69, 7.68], "O90": [1.65, 9.86, 5.49], "O91": [4.69, 0.66, 1.61], "O97": [2.6, 8.46, 3.07], "O100": [0.17, 8.28, 4.47], "O101": [2.26, 0.93, 3.21], "O103": [0.32, 9.84, 2.18], "O105": [10.04, 7.01, 6.61], "B106": [-0.39, 0.78, 2.28]}}, {"charge": "+1", "unpaired_electrons": 0, "carriers": "on or beside the defect", "lowest_of_the_charges_tried_at_fermi_levels": "above 3.49 eV", "formation_energy_in_r2scan_ev": -0.42, "correction_included_in_hse06_ev": 0.3, "bonds_of_the_added_B": "O at 1.37, O at 1.38, Al at 1.98 Å", "unpaired_electrons_tried_in_either_method": [0, 2], "starts": {"HSE06": 1, "r²SCAN": 30}, "largest_force_ev_per_angstrom": 0.026, "relaxed_positions_of_atoms_that_moved_over_0.15_angstrom": {"Al4": [9.56, 1.01, 6.03], "Al11": [8.81, 3.48, 0.47], "Al12": [8.58, 1.02, 3.72], "Al19": [10.36, 4.96, 2.83], "Mg33": [9.98, 6.69, 0.55], "Mg36": [0.43, 4.54, 9.13], "Mg43": [7.46, 3.92, 8.62], "O54": [0.47, 6.59, 2.41], "O60": [10.2, 0.54, 4.38], "O62": [8.12, 1.82, 5.3], "O64": [1.12, 4.58, 7.33], "O68": [8.62, 0.81, 1.89], "O74": [9.93, 10.64, 10.4], "O77": [9.4, 4.89, 1.32], "O80": [7.05, 3.38, 0.1], "O82": [9.47, 2.59, 3.05], "O89": [9.4, 3.29, 9.32], "O93": [7.36, 10.05, 4.18], "O96": [2.16, 5.83, 5.3], "B106": [-1.26, 2.05, 1.85]}}]}